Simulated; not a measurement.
{"formula": "LaPtAl4Ge2", "space_group": "R-3m", "property": "electric field gradients and quadrupole couplings", "method": {"name": "r²SCAN", "program": "dft", "known_error": "These runs use's own PAW data, which differ from the ground state's."}, "notes": ["The gradients are for atoms at rest. Vzz is the tensor's principal value of largest size. A coupling is the size of eQVzz/h, for the isotope's tabulated quadrupole moment Q (Stone, IAEA, INDC(NDS)-0833, 2021). A site's number counts its element's sites in the structure's order.", "Spin–orbit coupling is left out, which can move the gradients at and beside Pt. In our tests it moved some heavy elements' by next to nothing, and Bi's in Bi₂Se₃ by over half.", "We haven't compared a gradient at Pt with measurement, so the known error doesn't cover it."], "caution": "Some of these results are doubtful; see the notes after them.", "values": {"sites": {"La": {"Vzz_1e21_V_per_m2": 1.94, "asymmetry": 0.0, "isotope": "139La", "quadrupole_coupling_size_MHz": 9.67, "highest_NQR_line_MHz": 2.07}, "Pt": {"Vzz_1e21_V_per_m2": -4.12, "asymmetry": 0.0, "Vzz_axis": "along c (towards a neighbouring Al)"}, "Al1": {"Vzz_1e21_V_per_m2": 2.76, "asymmetry": 0.0, "isotope": "27Al", "quadrupole_coupling_size_MHz": 9.78, "highest_NQR_line_MHz": 2.93}, "Al2": {"Vzz_1e21_V_per_m2": -2.53, "asymmetry": 0.0, "isotope": "27Al", "quadrupole_coupling_size_MHz": 8.95, "highest_NQR_line_MHz": 2.69}, "Ge": {"Vzz_1e21_V_per_m2": -3.06, "asymmetry": 0.0, "isotope": "73Ge", "quadrupole_coupling_size_MHz": 14.5, "highest_NQR_line_MHz": 2.42}}}, "structure": {"cell": {"a": 4.201, "c": 32.155}, "sites": [["La", "3a", 0, 0, 0], ["Pt", "3b", 0, 0, 0.5], ["Al", "6c", 0, 0, 0.19], ["Al", "6c", 0, 0, 0.4217], ["Ge", "6c", 0, 0, 0.2738]], "relaxed_in": "r²SCAN", "starting_structure": "a guess, made by putting other elements into another crystal's structure, and relaxing or resizing it with learned potentials"}, "ground_state": {"method": "r²SCAN", "program": "dft", "energy_above_hull_meV_per_atom": 0, "magnetic_order": "none"}, "notes_on_the_results": {"notes": ["By Löwdin's projections in the DFT code, Pt's d orbitals hold 9.03 electrons, and dxy + dx²−y² − (dxz + dyz)/2 − dz² is +0.02, with z along the axis of Vzz. These counts move charge from anions to cations, so they compare only between sites with like neighbours, and to about 0.03 electron. A positive imbalance makes Vzz more positive, but uneven p orbitals, which aren't counted, often outweigh it.", "The gradient at Pt is what is left of large parts that cancel.", "At La, Al1, Al2 and Ge, a coarser mesh of k-points may change the gradient by up to a quarter, or by 0.04 × 10²¹ V/m² where it is small."]}, "run_times": {"this_property": ["r²SCAN single point with electric field gradients (8 atoms, 2,646 k-points): 1.9 min on 4 vCPUs (Intel Xeon).", "r²SCAN single point with electric field gradients on a coarser k-mesh as a check (8 atoms, 1,250 k-points): 32 s on 4 vCPUs (Intel Xeon).", "r²SCAN single point (8 atoms, 675 k-points): 15 s on 4 vCPUs (AMD EPYC).", "Together these used 11 vCPU-minutes."]}}